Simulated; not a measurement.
{"formula": "AgMg2AlSe4", "space_group": "I-42m", "property": "point defect", "of": {"defect": "Al vacancy"}, "method": {"name": "HSE06 supercell at one k-point, with the atoms held where r²SCAN+rVV10 left them after a search in PBEsol, and corrected for its size", "program": "VASP 6.6.1, with our DFT code for the band gap and the permittivities, and pydefect 0.10.1 for the correction", "known_error": "This sort of defect wasn't checked systematically, but donors' levels deeper than 0.1 eV were 0.3 eV from measured ones on average, and anion vacancies' 0.5 eV; it binds localised holes less deeply than our study in r²SCAN, by up to 2 eV in the widest gaps."}, "notes": ["Charges from +3 to −3 were calculated, in a supercell of 48 atoms whose images lie 11.0 Å apart. There, at one mean-value k-point, away from Γ, VASP relaxed 33 defect structures with PBEsol, and then, with r²SCAN+rVV10, the best at each charge that the defect held. A relaxation stops, often at its first step in the second functional, once it is predicted to gain under 4 meV more in the first or 8 meV in the second, and that gain is counted. One that runs out of steps may have up to 50 meV left. The size correction (after Kumagai and Oba) uses a static permittivity of 7.2 to 7.4 by axis.", "The remaining notes are on the crystal's structure and ground state.", "r²SCAN+rVV10 puts Cu's and Ag's filled d levels too high, so such a compound's gap is typically 0.6 to 1.1 eV too narrow, and can close."], "caution": "Some of these results are doubtful; see the notes after them.", "values": {"host_band_gap_eV": 2.91, "stable_charges": [1, 0, -1, -2, -3], "further_charges_may_be_stable": true, "transition_levels": [{"charges": "+1/0", "above_valence_band_eV": 1.31, "below_conduction_band_eV": 1.59}, {"charges": "0/-1", "above_valence_band_eV": 1.32, "below_conduction_band_eV": 1.59}, {"charges": "-1/-2", "above_valence_band_eV": null, "below_conduction_band_eV": null}, {"charges": "-2/-3", "above_valence_band_eV": null, "below_conduction_band_eV": null}]}, "structure": {"cell": {"a": 5.972, "c": 11.287}, "sites": [["Ag", "2a", 0, 0, 0], ["Mg", "4d", 0, 0.5, 0.25], ["Al", "2b", 0, 0, 0.5], ["Se", "8i", 0.2305, 0.2305, 0.3775]], "relaxed_in": "r²SCAN+rVV10", "starting_structure": "a calculated one from the Alexandria database"}, "ground_state": {"method": "r²SCAN+rVV10", "program": "our DFT code", "energy_above_hull_meV_per_atom": 10, "magnetic_order": "none"}, "notes_on_the_results": {"notes": ["VASP then ran HSE06 on eight of the defect's structures and on the perfect cell, with the atoms held. Those are the states that were stable in r²SCAN or might become so, and the hybrid hasn't tested any other charge. The valence-band top is the perfect cell's highest level, moved by r²SCAN's step from its k-point to the true top, and the gap of 2.9 eV is HSE06's by our DFT code.", "A hybrid can put a charge's structures and spins in another order than r²SCAN+rVV10 does, and tends to favour bonds between anions. So any other one that r²SCAN+rVV10 had relaxed was to be repeated too, if by r²SCAN+rVV10's differences of energy it would come within 0.2 eV of being stable in HSE06, or within 0.8 eV where it has more such bonds than r²SCAN+rVV10's choice. That added two runs, at a charge of +1 and −1. For the charge of −1, a state with one more such bond and no unpaired electron lies 0.40 eV below the first one that HSE06 ran, and takes its place. r²SCAN+rVV10 had put it about as low as its own choice.", "As the Fermi level rises through the gap, the defect's charge goes from +1 to 0, then −1, then −2, then −3. (+1/0) lies 1.31 eV above the valence-band top and 1.59 eV below the conduction-band bottom. (0/−1) lies 1.32 eV above the valence-band top and 1.59 eV below the conduction-band bottom.", "At a charge of −3, its 4 nearest Se (at first 2.39 Å away) move about 0.1 Å inwards. At a charge of −2, with one unpaired electron and 71% of the atoms' spin on two Se, its 4 nearest Se (at first 2.39 Å away) move about 0.1 Å inwards. At a charge of −1, its 4 nearest Se (at first 2.39 Å away) move by 0.1 to 0.5 Å inwards, and two Se have formed a bond of 2.43 Å. At a charge of 0, with one unpaired electron and 71% of the atoms' spin on two Se, its 4 nearest Se (at first 2.39 Å away) move by 0.1 to 0.5 Å inwards, and two Se have formed a bond of 2.43 Å. At a charge of +1, its 4 nearest Se (at first 2.39 Å away) move about 0.4 Å inwards, and 4 atoms have between them formed 2 Se–Se bonds of 2.43 Å.", "At a charge of +1 and −1 at least one starting structure didn't settle, or rearranged the whole cell, and is left out. At a charge of −1 or above, the vacancy's holes can bond the anions around it in many ways. So further starting structures brought those anions together, or moved one towards the empty site. The most promising new structures, if any, were also relaxed in r²SCAN+rVV10, and count where it finds them clearly lower. A still lower one isn't ruled out.", "The study in r²SCAN has these doubts, which the hybrid hasn't tested. With the Fermi level at the conduction-band bottom, Mg on Al's site and a distant vacancy of Mg together cost 1.9 eV less, so there this vacancy may turn into such a pair.", "The charges 0 and −2 are stable by 0.05 eV at most, which is within this method's error, so they may not all be stable. HSE06 often makes so wide a gap too narrow, by a few tenths of an eV or, in the widest, by over 2 eV, so levels may lie further from one edge or both than is given, and one just inside the true gap may be missed.", "Separate calculations, on this crystal or similar ones, suggest that, at a charge of −2 or −3, the vacancy may have a lower structure than this search found, in which an atom of another element has left its own site for the empty one. So the values that this is estimated to change most aren't given, and others may be off by some tenths of an eV. The other values and notes are for the structures that were found, which may persist behind a barrier that wasn't calculated."]}, "run_times": {"this_property": ["Our DFT code, r²SCAN single point, 2 runs (8 atoms): 6 s (75 k-points) and 15 s (200 k-points) on 4 vCPUs (Intel Xeon).", "Our DFT code, r²SCAN single point with band energies, 3 runs (8 atoms): from 6 s (75 k-points, bands at 10 k-points) to 13 s (75 k-points, bands at 50 k-points) on 4 vCPUs (Intel Xeon), summing to 28 s.", "Our DFT code, HSE06 single point with band energies (8 atoms, 75 k-points, bands at 1 k-point): 47 s on 16 vCPUs (AMD EPYC).", "Our DFT code, r²SCAN DFPT Γ-point phonons, permittivity and Born charges with their ground state (8 atoms, 75 k-points, further k-points of its own for the field's response): 67 s on 4 vCPUs (Intel Xeon 6975P-C).", "pydefect, finite-size charge corrections, 52 runs: 2 to 4 s each on 4 vCPUs, summing to 2.1 min.", "Its runs, timed or not, include those on the perfect crystal, and the semilocal search for the defect's structures."]}}